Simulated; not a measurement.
{"formula": "C12H14MoO3Si", "space_group": "P-1", "property": "spin–orbit splittings at the band edges", "method": {"name": "r²SCAN with spin–orbit coupling", "program": "dft", "known_error": "In our tests on 11 semiconductors with no atom heavier than tellurium, r²SCAN's split-off energies were typically 5% under the measured ones (in Carrier and Wei, arXiv:cond-mat/0403409), while its gaps are usually too narrow, and its spin splittings have had only one test against measurement (Sakano et al., arXiv:1205.3005)."}, "notes": ["The bands, and so the gap, were made self-consistent with spin–orbit coupling, with no atom moved.", "The crystal has an inversion, which with time reversal keeps every level twofold, so no band's spins are split.", "Coordinates of k are in the reciprocal axes of the conventional cell.", "The remaining notes are on the crystal's structure and ground state.", "In a crystal of molecules, the gap in r²SCAN+rVV10 was typically 35 to 45% narrower than by G₀W₀ in our tests."], "values": {"r²SCAN_gap_without_the_coupling_eV": 3.04, "r²SCAN_gap_with_the_coupling_eV": 3.02, "valence_top_at": "near k = (−0.19, 0.38, 0.17)", "conduction_bottom_at": "zone-boundary point k = (0.5, 0, 0)", "valence_spin_splitting_meV": 0, "valence_spin_splitting_coefficient_α_eV_Å": 0, "conduction_spin_splitting_meV": 0, "conduction_spin_splitting_coefficient_α_eV_Å": 0}, "structure": {"cell": {"a": 6.272, "b": 6.747, "c": 16.049, "alpha": 83.94, "beta": 78.85, "gamma": 77.02}, "sites": [["Mo", "2i", 0.2511, 0.037, 0.3309], ["H", "2i", 0.048, 0.4289, 0.8585], ["H", "2i", 0.1018, 0.0914, 0.0326], ["H", "2i", 0.1236, 0.9488, 0.8878], ["H", "2i", 0.1463, 0.0884, 0.7257], ["H", "2i", 0.0851, 0.6042, 0.0348], ["H", "2i", 0.079, 0.1677, 0.1364], ["H", "2i", 0.1779, 0.1082, 0.5692], ["H", "2i", 0.1565, 0.7529, 0.4979], ["H", "2i", 0.2275, 0.439, 0.1083], ["H", "2i", 0.3841, 0.3839, 0.9087], ["H", "2i", 0.4009, 0.1192, 0.904], ["H", "2i", 0.4448, 0.361, 0.7494], ["H", "2i", 0.4696, 0.2118, 0.9921], ["H", "2i", 0.477, 0.374, 0.5936], ["Si", "2i", 0.2233, 0.7957, 0.1291], ["C", "2i", 0.0185, 0.1639, 0.6082], ["C", "2i", 0.0012, 0.8464, 0.3019], ["C", "2i", 0.0236, 0.2865, 0.3288], ["C", "2i", 0.0541, 0.0493, 0.1001], ["C", "2i", 0.1104, 0.5832, 0.1009], ["C", "2i", 0.1693, 0.7579, 0.4295], ["C", "2i", 0.2061, 0.776, 0.2487], ["C", "2i", 0.3896, 0.1565, 0.4064], ["C", "2i", 0.3777, 0.6865, 0.3776], ["C", "2i", 0.3947, 0.6949, 0.2889], ["C", "2i", 0.431, 0.1724, 0.2395], ["C", "2i", 0.48, 0.2319, 0.923], ["O", "2i", 0.1202, 0.5716, 0.6735], ["O", "2i", 0.4756, 0.2253, 0.4511], ["O", "2i", 0.4642, 0.7434, 0.8147]], "relaxed_in": "r²SCAN+rVV10", "starting_structure": "a measured one from the Crystallography Open Database"}, "ground_state": {"method": "r²SCAN+rVV10", "program": "dft", "energy_above_hull_meV_per_atom": 300, "magnetic_order": "none"}, "notes_on_the_results": {"notes": ["Without the coupling, neither edge is a threefold level that lies clear of the other bands, so no split-off energy is given.", "The remaining notes are on the crystal's structure and ground state.", "Its volume ends 9% smaller than in the measured structure from which it began. The calculation leaves out thermal and zero-point expansion."]}, "run_times": {"this_property": ["r²SCAN single point, 2 runs (62 atoms): 15 s (16 k-points) and 17 s (60 k-points) on 16 vCPUs.", "r²SCAN single point with band energies, 2 runs (62 atoms, 16 k-points): 19 s (bands at 70 k-points) and 20 s (bands at 29 k-points) on 16 vCPUs.", "r²SCAN+SOC single point with band energies (62 atoms, 16 k-points, with a search for the band edges over many further k-points): 35 s on 16 vCPUs (AMD EPYC).", "Together these used 28 vCPU-minutes."]}}